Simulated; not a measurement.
{"formula": "Sc9In2Al", "space_group": "P4/mmm", "property": "plasma frequency and Fermi velocity", "method": {"name": "r²SCAN", "program": "The DFT code and BoltzTraP2 26.3.1", "known_error": "In our tests on 28 metals, its plasma frequencies missed the measured ones by 13% in the median and were mostly too high, most of all in the magnets Fe and FeSn, at 1.7 and 2.6 times the measured."}, "notes": ["BoltzTraP2 interpolated the bands from 3388 irreducible k-points. The sums over the Fermi surface are at 300 K, without spin–orbit coupling. The plasma frequency is Drude's, unscreened. All electrons are taken to have one mean free path λ, which isn't calculated. Correlations that make electrons heavier are left out.", "These are the figures of the magnetic order that is given, and can change much with that order.", "The remaining notes are on the crystal's structure and ground state.", "r²SCAN can give a metal moments that are too large, or that the real one lacks, and can choose the wrong order."], "values": {"plasma_frequency_eV": 2.52, "rms_fermi_velocity_1e5_m_per_s": 2.97, "resistivity_times_mean_free_path_1e-16_ohm_m2": 25.0, "lowest_plasma_frequency_eV": 2.28, "highest_plasma_frequency_eV": 2.63, "resistivity_times_mean_free_path_along_best_axis_1e-16_ohm_m2": 23.1, "resistivity_times_mean_free_path_along_worst_axis_1e-16_ohm_m2": 29.9, "spin_polarisation_of_current_percent": 28}, "structure": {"cell": {"a": 4.498, "c": 13.493}, "sites": [["Sc", "1a", 0, 0, 0], ["Sc", "2e", 0, 0.5, 0.5], ["Sc", "2g", 0, 0, 0.3319], ["Sc", "4i", 0, 0.5, 0.1623], ["In", "2h", 0.5, 0.5, 0.3317], ["Al", "1c", 0.5, 0.5, 0]], "relaxed_in": "r²SCAN", "starting_structure": "a calculated one from the Alexandria database"}, "ground_state": {"method": "r²SCAN", "program": "dft", "energy_above_hull_meV_per_atom": 24, "magnetic_order": "ferromagnetic"}, "notes_on_the_results": {"notes": ["The plasma frequency is 2.63 eV in the ab plane and 2.28 along c, with a root mean square of 2.52.", "The resistivity times λ is 23.1 × 10⁻¹⁶ Ω m² in the ab plane and 29.9 along c, with a harmonic mean of 25.0.", "The mean plasma frequency is 2.02 eV for the majority spin and 1.51 eV for the minority spin, which add in squares. In these sums the two spins have 0.52 and 0.11 states per eV and atom, with root-mean-square velocities of 2.61 and 4.29 × 10⁵ m/s. With one relaxation time, the current's spin polarisation is 28%, in favour of the majority spin."]}, "run_times": {"this_property": ["r²SCAN single point with band energies, 16 runs (12 atoms, 324 k-points, spin-polarised): from 20 s (bands at 44 k-points) to 68 s (bands at 633 k-points) on 16 vCPUs (AMD EPYC), summing to 12 min.", "BoltzTraP2, band interpolation and Boltzmann transport, 5 runs (12 atoms, 22 bands): from 3 s (44 irreducible k-points) to 18 s (1,265 irreducible k-points) on 4 vCPUs (AMD EPYC), summing to 34 s.", "BoltzTraP2, band interpolation and Boltzmann transport (12 atoms, 22 bands, 3,388 irreducible k-points): 66 s on 32 vCPUs (AMD EPYC).", "Together these used 3.7 vCPU-hours."]}}